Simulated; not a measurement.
{"material": "amorphous Ge₄₃Te₃₃Se₂₄", "nominal_atomic_percent": {"Ge": 43.0, "Se": 24.0, "Te": 33.0}, "how_its_cells_were_made": "A learned potential (a NEP) cooled 6 melts of about 100 atoms (starting temperature 1200 K) at 0.7 K/ps, under 0.3 GPa, and another, PET-MAD, annealed them. VASP, in r²SCAN+rVV10 without spin, then relaxed each glass's atoms and volume at 0 K. The melts were cooled under a load, which was chosen to bring six trial glasses near their measured densities. So fast a quench leaves more disorder than a real glass has, and the composition may really crystallise or unmix.", "cell": "Number 1 of 6. One cell's values scatter about the glass's.", "atoms_in_the_cell": {"Ge": 43, "Se": 24, "Te": 33}, "structure": {"method": "A learned potential's quench, last relaxed in r²SCAN+rVV10 by our DFT code.", "cubic_cell_side_angstrom": 14.461, "positions_angstrom": {"Ge": [[1.06, 3.78, 8.69], [7.1, 1.03, 8.55], [14.36, 3.04, 13.42], [10.62, 2.04, 4.04], [4.26, 7.91, 14.25], [12.36, 6.06, 2.22], [10.1, 13.4, 7.46], [3.23, 0.54, 0.56], [2.89, 9.99, 14.45], [7.16, 12.8, 3.15], [1.24, 6.97, 1.34], [9.38, 8.67, 1.26], [12.31, 9.29, 6.98], [13.78, 1.12, 2.39], [5.43, 13.89, 11.89], [11.03, 11.89, 11.98], [4.46, 12.86, 8.4], [5.72, 0.95, 0.78], [2.51, 6.41, 6.65], [6.34, 11.17, 8.92], [1.43, 3.33, 5.15], [11.89, 1.54, 10.74], [11.93, 11.63, 9.64], [10.57, 9.14, 13.45], [8.87, 8.67, 10.13], [1.58, 5.7, 12.04], [7.53, 0.72, 6.13], [12.27, 0.3, 14.11], [12.4, 4.74, 9.93], [9.14, 7.31, 3.54], [6.99, 5.7, 0.96], [4.45, 3.41, 6.98], [7.21, 2.19, 2.41], [4.93, 9.07, 8.17], [2.82, 10.68, 10.61], [8.92, 4.1, 3.06], [4.22, 11.72, 1.18], [0.12, 11.2, 4.09], [1.1, 10.82, 7.52], [10.57, 10.24, 4.06], [5.64, 6.67, 8.77], [8.68, 5.01, 9.11], [3.42, 10.33, 4.46]], "Se": [[5.29, 10.36, 2.81], [2.28, 2.04, 7.16], [2.79, 13.3, 2.21], [9.71, 1.68, 6.35], [2.29, 12.73, 9.49], [1.26, 9.37, 1.65], [0.19, 6.0, 3.2], [3.6, 4.79, 5.02], [4.83, 0.72, 9.26], [0.28, 5.04, 6.64], [9.23, 5.01, 0.71], [13.1, 2.78, 8.77], [0.07, 6.37, 13.83], [11.48, 3.95, 11.91], [2.53, 8.97, 8.92], [3.55, 6.41, 1.53], [6.99, 5.84, 3.42], [13.87, 0.75, 12.36], [3.66, 5.23, 8.8], [6.65, 7.96, 0.09], [9.02, 8.99, 5.35], [10.83, 5.88, 8.45], [12.33, 10.9, 13.68], [13.61, 9.97, 9.13]], "Te": [[7.1, 6.14, 10.92], [1.1, 13.34, 5.62], [12.7, 13.83, 8.65], [0.0, 6.41, 10.02], [10.09, 14.19, 12.85], [1.49, 2.4, 1.35], [8.79, 2.51, 9.9], [5.05, 4.15, 14.39], [6.28, 12.88, 0.02], [7.63, 12.56, 5.86], [0.47, 8.94, 5.59], [13.35, 13.18, 1.41], [12.02, 8.85, 2.31], [6.51, 2.13, 13.04], [2.27, 3.2, 12.0], [9.08, 0.29, 2.5], [11.98, 2.52, 1.03], [4.95, 8.46, 5.65], [5.27, 10.88, 11.4], [3.78, 7.12, 11.83], [1.17, 10.31, 12.53], [11.14, 7.83, 11.27], [3.9, 12.86, 5.79], [7.3, 5.62, 7.0], [5.76, 1.76, 4.62], [12.2, 11.73, 5.51], [10.0, 10.61, 8.25], [13.11, 1.22, 4.88], [8.35, 13.51, 9.68], [8.7, 10.62, 12.12], [10.99, 5.54, 4.53], [9.3, 11.34, 2.04], [2.83, 14.17, 12.59]]}}, "density": {"method": "The volume that VASP's r²SCAN+rVV10 gave after the learned potential's quench.", "known_error": "It was about 4% under the measured density in 32 chalcogenide glasses and films.", "g_per_cm3": 5.07}, "thermal_conductivity": {"method": "Calculated by the harmonic theory of Allen and Feldman, in r²SCAN+rVV10 without spin, by our plane-wave PAW DFT code. That relaxed the cell's atoms again at its volume, to 0.003 eV/Å, and found its force constants by perturbation theory, at 300 eV and Γ. They were interpolated to 4×4×4 wavevectors, with the long-ranged forces of the Born charges. A mode's diffusivity sums its couplings to the others by the heat flux, and we gave that sum's delta function a Gaussian's standard deviation of 0.35 meV, which is four spacings of the lower half of the modes. The modes have Bose–Einstein statistics, and the structure is frozen at every temperature. Anharmonicity, the long free paths of sound waves, any electrons' heat and a film's interfaces are left out.", "known_error": "It usually reads low, and it failed its check on changes. For about 35 chalcogenide glasses and films at room temperature, it gave a median of about 0.75 of the measured value, and 0.6 to 1.15 for eight in ten. Most bulk selenides read about 0.7, as did Ge₂Sb₂Te₅, the best-measured film, while one laboratory's films and two Te-rich glasses mostly read high. It followed the changes among bulk Ge–Ga–Se glasses, but among like tellurides it did worse than assuming none. Other temperatures are unchecked, and many such glasses soften or crystallise below 600 K.", "at_300_k_w_per_m_k": 0.156, "along_x_y_and_z_at_300_k_w_per_m_k": [0.154, 0.165, 0.149], "by_temperature_w_per_m_k": {"100 K": 0.143, "150 K": 0.151, "200 K": 0.154, "250 K": 0.155, "300 K": 0.156, "400 K": 0.157, "500 K": 0.157, "600 K": 0.158}}, "dielectric_response": {"method": "Perturbation theory in r²SCAN+rVV10 by our DFT code, on one shifted k-point, with the ions' part from the harmonic modes at Γ. One soft mode can dominate that part in a cell.", "known_error": "These weren't checked against measurements, and defect levels in a quenched cell's gap can inflate them. In 99 chalcogenide cells the electronic constant was a median 6% above that of a method in VASP, and the static one 9%. In this cell, the program warned that the k-points may be too few for this response.", "electronic_dielectric_constant": 14.9, "static_dielectric_constant": 27.9, "mean_born_charges_e": {"Ge": 2.23, "Se": -2.17, "Te": -1.33}}, "run_times": ["r²SCAN+rVV10 relaxation, perturbation theory with a field and Allen–Feldman sums in our DFT code (100 atoms): 1,085 s on 16 vCPUs (AMD EPYC)."]}